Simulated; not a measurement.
{"formula": "V2MoF8", "space_group": "C2/m", "property": "altermagnetism and spin splitting", "method": {"name": "r²SCAN+U (U = 1 eV on V and 2.7 eV on Mo)", "program": "dft", "known_error": "Its classing of a given order agreed with a second analysis for all 137 antiferromagnets in our tests, so it is as sure as the calculated order and structure."}, "notes": ["These values belong to the calculated collinear order, which may well not be the real one, and another order would have others.", "The remaining notes are on the crystal's structure and ground state.", "r²SCAN+U can choose the wrong magnetic order, or give one to a crystal that really has none."], "caution": "The crystal's structure or ground state is in some doubt; see the notes after the results.", "structure": {"cell": {"a": 9.659, "b": 6.962, "c": 4.182, "beta": 90.98}, "sites": [["V", "4i", 0.38, 0, 0.7494], ["Mo", "2a", 0, 0, 0], ["F", "4i", 0.18, 0, 0.7447], ["F", "4i", 0.4068, 0, 0.2477], ["F", "8j", 0.1013, 0.2192, 0.243]], "relaxed_in": "r²SCAN+U (U = 1 eV on V and 2.7 eV on Mo)", "starting_structure": "a calculated one from the Alexandria database"}, "values": {"is_altermagnet": false, "largest_spin_moment_within_a_sphere_μB": 1.85}, "ground_state": {"method": "r²SCAN+U", "program": "dft", "energy_above_hull_meV_per_atom": 70, "magnetic_order": "antiferromagnetic", "kind_of_order_is_decided_in_this_method": false}, "notes_on_the_results": {"notes": ["In the calculated order, spins are parallel out to 3.10 Å, and opposed in all of the V–V pairs at 3.15 Å and in all of the Mo–V pairs at 3.81 Å. The real crystal's pattern can be another.", "It isn't an altermagnet, since a translation takes one spin's atoms to the other's, which makes the two spins' bands the same at every k-point. None of the orders that were searched is one.", "The remaining notes are on the crystal's structure and ground state.", "The lowest calculated mixture of competing phases rests on the fitted energy of Mo, with which that metal's compounds are usually off by 0.1 eV for each of its atoms, and seldom by over 0.3. Alloys and other metal-rich compounds of Mo are left out in r²SCAN+U, and one of them might lower the mixture.", "The magnetic order is undecided, since the lowest states are too close to rank with confidence.", "The ground state's Fermi level lies less than 0.1 eV above a gap of about 0.9 eV, with 2 electrons between them for every 22 atoms, and about 0.1 eV below a gap of about 2.4 eV, with 2 holes between them for every 22 atoms.", "The crystal comes out as a metal with its U, which suits insulators: a U favours moments, and an order of charges or orbitals that would open a gap can be missed."]}}